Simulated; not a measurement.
{"formula": "Rb2SrI3Br", "space_group": "Immm", "property": "electric field gradients and quadrupole couplings", "method": {"name": "r²SCAN+rVV10", "program": "dft", "known_error": "In our tests on 74 crystals, 83 quadrupole couplings of various elements lay typically 10% from the measured ones, and within 25% four times in five, though small ones can be far off."}, "notes": ["The gradients are for atoms at rest. Vzz is the tensor's principal value of largest size. A coupling is the size of eQVzz/h, for the isotope's tabulated quadrupole moment Q (Stone, IAEA, INDC(NDS)-0833, 2021). A site's number counts its element's sites in the structure's order.", "Spin–orbit coupling is left out, which can move the gradients at and beside I. In our tests it moved some heavy elements' by next to nothing, and Bi's in Bi₂Se₃ by over half.", "The remaining notes are on the crystal's structure and ground state.", "The gap of a halide in r²SCAN+rVV10 is typically 25 to 35% too narrow, by our tests.", "With spin–orbit coupling a gap in r²SCAN+rVV10 is usually too narrow, so it needn't be nearer the real one than the gap without."], "structure": {"cell": {"a": 5.835, "b": 6.262, "c": 18.646}, "sites": [["Rb", "4i", 0, 0, 0.3633], ["Sr", "2a", 0, 0, 0], ["I", "2d", 0.5, 0, 0.5], ["I", "4i", 0, 0, 0.1727], ["Br", "2b", 0, 0.5, 0.5]], "relaxed_in": "r²SCAN+rVV10", "starting_structure": "a calculated one from the Alexandria database"}, "values": {"sites": {"Rb": {"Vzz_1e21_V_per_m2": -1.86, "asymmetry": 0.26, "isotope": "87Rb", "quadrupole_coupling_size_MHz": 5.99, "highest_NQR_line_MHz": 3.03}, "Sr": {"Vzz_1e21_V_per_m2": -2.13, "asymmetry": 0.75, "isotope": "87Sr", "quadrupole_coupling_size_MHz": 15.7, "highest_NQR_line_MHz": 2.49}, "I1": {"Vzz_1e21_V_per_m2": -4.57, "asymmetry": 0.42, "isotope": "127I", "quadrupole_coupling_size_MHz": 76.0, "highest_NQR_line_MHz": 22.1}, "I2": {"Vzz_1e21_V_per_m2": 3.67, "asymmetry": 0.67, "isotope": "127I", "quadrupole_coupling_size_MHz": 61.0, "highest_NQR_line_MHz": 17.0}, "Br": {"Vzz_1e21_V_per_m2": -4.06, "asymmetry": 0.36, "Vzz_axis": "along c", "isotope": "79Br", "quadrupole_coupling_size_MHz": 30.3, "highest_NQR_line_MHz": 15.5}}}, "ground_state": {"method": "r²SCAN+rVV10", "program": "dft", "energy_above_hull_meV_per_atom": 77, "magnetic_order": "none"}, "notes_on_the_results": {"notes": ["By Löwdin's projections, Br's p orbital along the axis of Vzz holds 1.87 electrons, and the two across it 1.83 each on average. These counts move charge from anions to cations, so they compare only between sites with like neighbours, and to about 0.03 electron. In our tests an imbalance of under 0.2 electron followed the gradient poorly."]}, "run_times": {"this_property": ["r²SCAN+rVV10 single point with electric field gradients (7 atoms, 144 k-points): 31 s on 4 vCPUs (Intel Xeon).", "r²SCAN+rVV10 single point (7 atoms, 144 k-points): 32 s on 4 vCPUs (Intel Xeon).", "Together these used 4.2 vCPU-minutes."]}}